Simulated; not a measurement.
{"material": "HfO2 with Sr on 3.12% of the cation sites and compensating vacancies on 1.56% of the O sites, as a (111) film at -1% biaxial strain", "wanted": "its permittivity, stiffness and piezoelectric constants", "series": ["Fluorite oxides with 1 Sr on cation sites and 1 anion vacancy, in a cell of 32 formula units, as a (111) film at -1% strain: the host changes", "HfO2 with 1 Sr on cation sites and 1 anion vacancy, in a cell of 32 formula units, as a (111) film: the strain changes", "HfO2 with 1 X on cation sites and 1 anion vacancy, in a cell of 32 formula units, as a (111) film at -1% strain: the element X changes"], "method": "Plane-wave PAW DFT in our DFT code, at 0 K, in a neutral periodic cell of 32 formula units, Hf31SrO63, with a smooth cutoff centred at 570 eV (510 in HSE06). Structures were searched with the learned potential PET-MAD, and relaxed on the forces of r²SCAN+rVV10. The cations are in one fixed quasi-random arrangement. Vacancies and guest anions are on the lowest sites that a search of each stress-free phase found. The search for the tetragonal phase leans against forms in which Hf and Zr lose their eighth bond, so such a form can lie lower. The film is a bulk cell with no surfaces, whose plane is held at this strain from the same composition's stress-free polar phase (positive is tensile). It can stretch and shear out of that plane. The other phases are clamped to that plane, each in the lowest of the orientations that fit it best. One that wasn't found may last in an orientation that fits less well. Values in r²SCAN, PBEsol and LDA are each relaxed again in that functional, on its own lattice. Gaps are between the last filled and the first empty level on four k-points that include Γ, after a search for lower electronic states, and HSE06's are on the r²SCAN+rVV10 structures. Optical permittivities and Born charges are by perturbation theory, on k-points that our DFT code refines. The ions' harmonic response, the stiffness and the Berry phases are by finite differences on the k-point (¼, ¼, ¼).", "definitions": "Permittivities are relative and at fixed strain, stiffnesses are at fixed field, and piezoelectric constants are the proper ones. All are those of one domain, with no part from moving walls, hopping defects or a change of phase. Axes 1, 2 and 3 are x, y and z, which lie along or near each cell's a, b and c. In the polar phase a is the long axis, and c points along the polarisation as counted from the fluorite structure. The tetragonal phase has a cell like the fluorite's, and its fourfold axis is that of its largest shift, which is usually a. d33f is along the normal of the film, with the plane across it clamped. A mean is a third of the trace. Stiffnesses are the slopes of the stress in the strained state, and C13 is that of σ3. The effective polar frequency is that at which one vibration with all the Born charges' strength would give the ions' part of the permittivity. The shifts are means along axis 3, for a field or a strain along it, and linearity is tested only there. Coordinations are Hoppe's effective ones.", "known_errors": ["Mean errors of r²SCAN+rVV10 against measurements at room temperature, with marks that were set beforehand: monoclinic and polar fluorites' static permittivity, 17% on 4 values (mark 25%); bulk yttria-stabilised zirconia's static permittivity, 21% on 4 values (mark 20%) and 44% on 1 change with doping, which misses; doped tetragonal and cubic films' static permittivity, 41% on 6 values (mark 25%), which misses; yttria-stabilised zirconia's optical permittivity, 9% on 1 value (mark 10%).", "For HfO2 and its alloys alone, the sizes were off by these amounts: static permittivity −31 to +145% (8 values).", "For ZrO2 and its alloys alone, the sizes were off by these amounts: static permittivity −11 to +27% (6 values); optical permittivity +9% (1 value).", "Laboratories differ by up to about half on these permittivities. Stiffnesses, piezoelectric constants, strained films and uncompensated vacancies weren't checked against measurements.", "Against denser k-meshes, in one or two doped cells, the semilocal permittivities, stiffnesses and e33 moved by 0.2% at most, and the shears' e by under 2%, but the one k-point splits tetragonal HfO2's two equal principal values by up to 6%.", "In 16 polar cells VASP, along our DFT code's patterns of shifts, differed on average by 2.9% in the ions' part of ε33, 3.7% in e33 and 0.6% in C33.", "In 3 doped hafnias, the standard deviation between two or three quasi-random arrangements was 0 to 2% in the monoclinic phase's mean static permittivity, 1 to 5% in the polar one's, 18 to 39% in the tetragonal one's and 7 to 43% in e33.", "In 5 doped zirconias, the standard deviation between two or three quasi-random arrangements was 0 to 1% in the monoclinic phase's mean static permittivity, 1 to 10% in the polar one's, 2 to 7% in the tetragonal one's and 3 to 32% in e33."], "doubts": ["Some of these results are doubtful; see the notes after them."], "phases": {"polar orthorhombic (Pca2₁)": {"mean_static_permittivity": {"r²SCAN+rVV10": 20.5, "r²SCAN": 21.1, "PBEsol": 21.7, "LDA": 20.7}, "static_permittivity_normal_to_the_film": {"r²SCAN+rVV10": 21.5, "r²SCAN": 22.3, "PBEsol": 22.9, "LDA": 21.6}, "static_permittivity_11_22_33": {"r²SCAN+rVV10": [18.4, 21.4, 21.5], "r²SCAN": [18.9, 22.2, 22.1], "PBEsol": [19.6, 23.2, 22.4], "LDA": [18.6, 22.1, 21.3]}, "mean_optical_permittivity": {"r²SCAN+rVV10": 4.69, "r²SCAN": 4.66, "PBEsol": 5.09, "LDA": 5.11}, "e33_C_per_m2": {"r²SCAN+rVV10": -1.57, "r²SCAN": -1.39, "PBEsol": -1.49, "LDA": -1.69}, "e31_C_per_m2": {"r²SCAN+rVV10": -1.3, "r²SCAN": -1.49, "PBEsol": -1.27, "LDA": -1.06}, "e32_C_per_m2": {"r²SCAN+rVV10": -1.58, "r²SCAN": -1.56, "PBEsol": -1.52, "LDA": -1.52}, "e15_C_per_m2": {"r²SCAN+rVV10": -0.18, "r²SCAN": -0.23, "PBEsol": -0.18, "LDA": -0.11}, "e24_C_per_m2": {"r²SCAN+rVV10": 0.57, "r²SCAN": 0.57, "PBEsol": 0.61, "LDA": 0.64}, "d33f_pm_per_V": {"r²SCAN+rVV10": -2.75, "r²SCAN": -3.05, "PBEsol": -2.81, "LDA": -2.44}, "C11_C22_C33_GPa": {"r²SCAN+rVV10": [415, 396, 388], "r²SCAN": [397, 396, 393], "PBEsol": [395, 379, 373], "LDA": [429, 396, 382]}, "C23_C13_C12_GPa": {"r²SCAN+rVV10": [130, 127, 163], "r²SCAN": [131, 121, 154], "PBEsol": [128, 126, 158], "LDA": [135, 141, 176]}, "C44_C55_C66_GPa": {"r²SCAN+rVV10": [97, 96, 132], "r²SCAN": [95, 90, 128], "PBEsol": [89, 89, 124], "LDA": [94, 98, 134]}, "gap_eV": {"r²SCAN+rVV10": 4.17, "r²SCAN": 4.22, "PBEsol": 3.69, "LDA": 3.64, "HSE06": 5.29}, "lattice_constants_A": {"r²SCAN+rVV10": [5.221, 5.005, 5.049], "r²SCAN": [5.235, 5.017, 5.066], "PBEsol": [5.217, 5.005, 5.048], "LDA": [5.171, 4.965, 5.002]}, "what_explains_them_in_r²SCAN+rVV10": {"angles_deg": [89.3, 89.3, 89.3], "volume_per_cation_site_A3": 32.97, "density_g_per_cm3": 10.433, "by_element": {"Sr": {"coordination": 6.3, "bond_A": 2.428, "bader_charge_e": 1.59, "mean_born_charge_e": 2.66, "shift_against_O_pm_per_MV_per_cm": 0.66, "shift_against_O_pm_per_percent_of_strain": -2.23}, "Hf": {"coordination": 6.7, "bond_A": 2.122, "bader_charge_e": 2.72, "mean_born_charge_e": 5.17, "shift_against_O_pm_per_MV_per_cm": 0.7, "shift_against_O_pm_per_percent_of_strain": -1.1}, "O": {"coordination": 3.4, "bond_A": 2.123, "bader_charge_e": -1.37, "mean_born_charge_e": -2.59}}, "mean_stress_in_the_plane_GPa": -4.0, "anions'_mean_polar_shift_A": 0.289, "vacancies'_and_guest_anions'_sites": [{"what": "anion vacancy", "bonded_sites": ["Hf", "Hf", "Sr"], "nearest_dopant_A": 2.0}], "effective_polar_frequency_per_cm": 313, "ions'_part_of_the_permittivity_33": {"linear": 16.9, "between fields of ±1 MV/cm": 16.9}, "with_the_ions_clamped": {"e33_C_per_m2": 0.58, "C33_GPa": 451}, "ions'_part_of_e33_C_per_m2": {"linear": -2.15, "between strains of ±0.5%": -2.15}}}, "tetragonal (P4₂/nmc)": {"not_found": "It relaxed to a structure nearer to the polar phase. It ended 0.11 Å rms from the pure polar phase, with 0 atoms over 0.7 Å from its sites, and 7% of the way to the antipolar phase."}, "monoclinic (P2₁/c)": {"orientation": "It has its long axis (when stress-free) at about 55° to the film's normal, its twofold axis at about 55° to the film's normal and the normal within its acute angle.", "mean_static_permittivity": {"r²SCAN+rVV10": 22.4, "r²SCAN": 22.7, "PBEsol": 22.8, "LDA": 22.0}, "static_permittivity_normal_to_the_film": {"r²SCAN+rVV10": 20.5, "r²SCAN": 20.5, "PBEsol": 21.2, "LDA": 20.8}, "static_permittivity's_principal_values": {"r²SCAN+rVV10": [15.4, 21.3, 30.6], "r²SCAN": [15.4, 21.8, 31.1], "PBEsol": [16.1, 22.0, 30.4], "LDA": [15.8, 21.2, 28.9]}, "mean_optical_permittivity": {"r²SCAN+rVV10": 4.51, "r²SCAN": 4.49, "PBEsol": 4.89, "LDA": 4.92}, "gap_eV": {"r²SCAN+rVV10": 4.35, "r²SCAN": 4.39, "PBEsol": 3.87, "LDA": 3.84, "HSE06": 5.47}, "lattice_constants_A": {"r²SCAN+rVV10": [5.047, 5.151, 5.371], "r²SCAN": [5.06, 5.164, 5.394], "PBEsol": [5.049, 5.152, 5.372], "LDA": [5.007, 5.11, 5.315]}, "what_explains_them_in_r²SCAN+rVV10": {"angles_deg": [84.3, 87.7, 89.6], "volume_per_cation_site_A3": 34.71, "density_g_per_cm3": 9.911, "by_element": {"Sr": {"coordination": 5.8, "bond_A": 2.398, "bader_charge_e": 1.59, "mean_born_charge_e": 2.69, "shift_against_O_pm_per_MV_per_cm": 0.64}, "Hf": {"coordination": 6.2, "bond_A": 2.109, "bader_charge_e": 2.72, "mean_born_charge_e": 5.15, "shift_against_O_pm_per_MV_per_cm": 0.49}, "O": {"coordination": 3.2, "bond_A": 2.115, "bader_charge_e": -1.37, "mean_born_charge_e": -2.58}}, "mean_stress_in_the_plane_GPa": -0.6, "vacancies'_and_guest_anions'_sites": [{"what": "anion vacancy", "bonded_sites": ["Hf", "Hf", "Sr"], "nearest_dopant_A": 2.1}], "effective_polar_frequency_per_cm": 289, "ions'_part_of_the_permittivity_33": {"linear": 12.1, "between fields of ±1 MV/cm": 12.1}}}}, "changes": {"from": "HfO2 with Sr on 3.12% of the cation sites and compensating vacancies on 1.56% of the O sites, as a (111) film at 0% biaxial strain", "the polar phase's static permittivity normal to the film": {"r²SCAN+rVV10": 0.1, "r²SCAN": 0.2, "PBEsol": 0.2, "LDA": 0.1, "methods_agree_on_the_sign": "too close to tell"}, "the polar phase's e33, in C/m²": {"r²SCAN+rVV10": -0.17, "r²SCAN": -0.12, "PBEsol": -0.17, "LDA": -0.22, "methods_agree_on_the_sign": "yes"}, "the polar phase's d33 with its plane clamped, in pm/V": {"r²SCAN+rVV10": -0.48, "r²SCAN": -0.48, "PBEsol": -0.55, "LDA": -0.56, "methods_agree_on_the_sign": "yes"}, "the monoclinic phase's static permittivity normal to the film, with its long axis (when stress-free) at about 55° to the film's normal, its twofold axis at about 55° to the film's normal and the normal within its acute angle": {"r²SCAN+rVV10": 0.0, "r²SCAN": -0.1, "PBEsol": 0.0, "LDA": 0.3, "methods_agree_on_the_sign": "too close to tell", "note": "In at least one method the other case's monoclinic cell is far from its pure phase."}}, "r²SCAN+rVV10_structure_of_the_polar_phase": {"cell_A": [[10.441, 0.065, 0.065], [0.059, 10.009, 0.065], [0.059, 0.065, 10.097]], "fractional_positions": {"Sr": "0.9997 0.0146 0.0016", "Hf": "0.9814 0.9903 0.5011; 0.0137 0.7593 0.7543; 0.0142 0.7576 0.2499; 0.9838 0.4849 0.9977; 0.9816 0.4960 0.5028; 0.0148 0.2590 0.7429; 0.0113 0.2666 0.2704; 0.7667 0.9875 0.7479; 0.7656 0.9879 0.2478; 0.7375 0.7613 0.0019; 0.7327 0.7599 0.5003; 0.7653 0.4887 0.7508; 0.7647 0.4910 0.2478; 0.7287 0.2557 0.9993; 0.7283 0.2564 0.4988; 0.4819 0.9886 0.0004; 0.4811 0.9889 0.5007; 0.5176 0.7579 0.7516; 0.5164 0.7588 0.2514; 0.4887 0.4952 0.9987; 0.4833 0.4922 0.4980; 0.5174 0.2570 0.7481; 0.5151 0.2566 0.2502; 0.2633 0.9849 0.7536; 0.2635 0.9857 0.2538; 0.2331 0.7552 0.9997; 0.2300 0.7585 0.5013; 0.2659 0.4922 0.7458; 0.2654 0.4908 0.2470; 0.2520 0.2636 0.9892; 0.2354 0.2575 0.4972", "O": "0.8653 0.8501 0.8712; 0.8800 0.8503 0.6237; 0.8687 0.8548 0.3779; 0.8728 0.8393 0.1317; 0.9339 0.5822 0.8178; 0.8134 0.5887 0.5697; 0.9319 0.5853 0.3189; 0.8141 0.5803 0.0640; 0.8693 0.3458 0.8759; 0.8797 0.3544 0.6239; 0.8649 0.3550 0.3789; 0.8880 0.3449 0.1267; 0.9298 0.0883 0.7815; 0.8084 0.0825 0.5536; 0.9386 0.0850 0.3038; 0.8001 0.0916 0.0736; 0.6161 0.8951 0.8766; 0.6295 0.8944 0.6251; 0.6158 0.8936 0.3753; 0.6289 0.8960 0.1258; 0.6830 0.6587 0.8183; 0.5632 0.6607 0.5667; 0.6835 0.6588 0.3190; 0.5663 0.6607 0.0702; 0.6173 0.3947 0.8725; 0.6310 0.3946 0.6241; 0.6155 0.3943 0.3732; 0.6337 0.3927 0.1246; 0.6803 0.1580 0.8178; 0.5613 0.1588 0.5685; 0.6813 0.1601 0.3182; 0.5527 0.1625 0.0653; 0.3708 0.8520 0.8774; 0.3791 0.8528 0.6276; 0.3675 0.8511 0.3779; 0.3840 0.8543 0.1262; 0.4330 0.5892 0.8173; 0.3151 0.5883 0.5669; 0.4313 0.5860 0.3139; 0.3148 0.5825 0.0660; 0.3734 0.3577 0.8690; 0.3827 0.3523 0.6209; 0.3659 0.3537 0.3708; 0.3861 0.3553 0.1211; 0.4238 0.0932 0.8234; 0.3117 0.0879 0.5718; 0.4306 0.0870 0.3191; 0.2945 0.0852 0.0694; 0.1272 0.8814 0.8699; 0.1280 0.8972 0.6250; 0.1158 0.8938 0.3773; 0.1412 0.8772 0.1343; 0.1810 0.6531 0.8202; 0.0642 0.6603 0.5718; 0.1834 0.6569 0.3239; 0.0690 0.6445 0.0756; 0.1225 0.3916 0.8746; 0.1337 0.3933 0.6237; 0.1177 0.4003 0.3759; 0.1307 0.3580 0.1225; 0.1701 0.1509 0.8357; 0.0614 0.1673 0.5549; 0.1810 0.1595 0.3160"}}, "notes_on_the_results": {"doubts": ["In every method the monoclinic cell lies 25 to 32% of the way from the pure phase to the polar phase or the tetragonal phase, so its permittivity can be far from an undistorted one's."]}, "run_times": ["one phase's search with PET-MAD, and its r²SCAN+rVV10 relaxations in our DFT code, 6 runs (95 atoms): 542 to 3,605 s each on 4 vCPUs (AMD EPYC).", "one phase's r²SCAN+rVV10 relaxations in our DFT code as a clamped film, with starts and steps from PET-MAD, 3 runs (95 atoms): 176 to 741 s each on 8 vCPUs (AMD EPYC, Intel Xeon).", "r²SCAN+rVV10 relaxations and responses to fields and strains, for 2 phases, in our DFT code (95 atoms): 5,158 s on 8 vCPUs (AMD EPYC).", "the phases relaxed again in r²SCAN, in our DFT code, with steps from PET-MAD (95 atoms): 171 s on 8 vCPUs (AMD EPYC).", "r²SCAN relaxations and responses to fields and strains, for 2 phases, in our DFT code (95 atoms): 3,136 s on 8 vCPUs (AMD EPYC).", "the phases relaxed again in PBEsol, in our DFT code, with steps from PET-MAD (95 atoms): 156 s on 8 vCPUs (AMD EPYC).", "PBEsol relaxations and responses to fields and strains, for 2 phases, in our DFT code (95 atoms): 3,691 s on 8 vCPUs (Intel Xeon).", "the phases relaxed again in LDA, in our DFT code, with steps from PET-MAD (95 atoms): 252 s on 8 vCPUs (AMD EPYC).", "LDA relaxations and responses to fields and strains, for 2 phases, in our DFT code (95 atoms): 2,954 s on 8 vCPUs (Intel Xeon).", "HSE06 single points in our DFT code, with a search for lower electronic states (95 atoms): 1,199 s on 16 vCPUs (Intel Xeon)."]}